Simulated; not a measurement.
{"formula": "Y3MoO7", "space_group": "C222_1", "property": "surface energy and band edges", "of": {"face": "(0 0 1)", "terminations": ["Y2O3, with 2 O at 1.62 Å beneath it as cut", "2 O, with YMo at 0.23 Å beneath it as cut"]}, "method": {"name": "r²SCAN+U (U = 2.7 eV on Mo) on a slab, with HSE06 for the band edges that are marked so", "program": "dft", "known_error": "Magnets with a gap are untested, and on ten faces of other crystals ionisation energies were on average 0.8 eV too low in r²SCAN and 0.4 eV off in HSE06, and up to 1.7 and 1.1 too low. No slab in those tests had a U."}, "notes": ["Those differ slightly, which adds to the error of any difference between the runs, and can by itself fail a check.", "The slab was started in the crystal's magnetic order, and no other was tried at the face.", "The moments are sizes, for each element's outermost atoms, however deep those lie. Each is within a sphere whose radius is about 0.4 of its atom's shortest bond, so a change in that bond at the face changes the value by that alone.", "The cut breaks 15.4 Y–O (2.28 to 2.39 Å) and 2.6 Mo–O (2.00 Å) bonds per nm², for the two new faces together.", "The slab's two sides differ, so its energy and stress are their means, and any pair of numbers is in the order of the terminations.", "The slab is bare and stoichiometric. A learned potential (PET-OMat) chose its cut and starting positions, from which r²SCAN+U relaxed it, with its middle held. A reconstruction may have been missed.", "The remaining notes are on the crystal's structure and ground state.", "The gap in r²SCAN+U may be too narrow, but a U on Mo or W can also open a gap in a crystal that is really a metal.", "r²SCAN+U can choose the wrong magnetic order, or give one to a crystal that really has none.", "A U can give moments to a compound with one d electron that really has none, as it does the metal SrVO₃, and VO₂, whose ions really pair."], "caution": "Some of these results are doubtful; see the notes after them.", "values": {"mean_surface_energy_J_per_m2": 1.29, "ionisation_energy_eV": [3.56, 4.89], "electron_affinity_eV": [2.49, 3.82], "ionisation_energy_hse06_eV": [3.61, 5.02], "electron_affinity_hse06_eV": [2.28, 3.69], "mean_tensile_surface_stress_averaged_over_directions_N_per_m": 0.6, "outer_atoms_move_out_from_slab_middle_A": [{"Y": -0.24, "O": {"least": -0.11, "greatest": -0.01}}, {"O": -0.1}], "moment_within_spheres_of_topmost_atoms_μB": [{"Mo": 0.52}, {"Mo": 0.44}], "their_moment_within_spheres_in_the_crystal_μB": [{"Mo": 0.53}, {"Mo": 0.53}]}, "structure": {"cell": {"a": 7.446, "b": 10.436, "c": 7.406}, "sites": [["Y", "4a", 0.0251, 0, 0], ["Y", "8c", 0.2321, 0.2675, 0.7545], ["Mo", "4a", 0.5017, 0, 0], ["O", "4b", 0, 0.1306, 0.25], ["O", "4b", 0, 0.5727, 0.25], ["O", "4b", 0, 0.8631, 0.25], ["O", "8c", 0.1872, 0.375, 0.0354], ["O", "8c", 0.2026, 0.3782, 0.4736]], "relaxed_in": "r²SCAN+U (U = 2.7 eV on Mo)", "starting_structure": "a calculated one from the Alexandria database", "slab": {"atoms": 66, "thickness_A": 22.2, "surface_cell": {"a": 6.41, "b": 6.41, "gamma": 109.0}}}, "ground_state": {"method": "r²SCAN+U", "program": "dft", "energy_above_hull_meV_per_atom": 1, "magnetic_order": "ferromagnetic", "kind_of_order_is_decided_in_this_method": false}, "notes_on_the_results": {"notes": ["Relaxing moves O atoms by up to 1.1 Å, so the values are of a face that has rearranged, and may no longer end as it was cut.", "In HSE06 the crystal and the slab may have their open shells in different states, so its band edges are less sure.", "In the slab's middle, the orbitals that have a U started from the crystal's own filling. Near its faces they went on from a thinner slab's, which had started from that too. The free atoms were slightly shaken. Some or all of the outer Mo ions ended in another filling than the crystal's. The outer ions' other fillings weren't searched, and one may lie lower.", "The remaining notes are on the crystal's structure and ground state.", "The magnetic order is undecided, since the lowest states are too close to rank with confidence.", "The gap depends on the order: in r²SCAN+U and on the same k-points, another state, with opposed spins and no net moment, has a gap that is 0.17 eV wider."]}, "run_times": {"this_property": ["The learned potential PET-OMat, first guess at the structure, which DFT may not use (22 atoms): 10 s on 4 vCPUs (AMD EPYC).", "The learned potential PET-OMat, screening and relaxations of candidate slabs, 4 runs: from 3.7 min (at most 200 atoms, 1 face) to 11 min (at most 96 atoms, 13 faces) on 16 vCPUs (AMD EPYC), summing to 23 min.", "r²SCAN+U relaxation in a fixed cell, 9 runs (spin-polarised): from 35 s (22 atoms, 48 k-points, 6 steps) to 6.2 min (88 atoms, 6 k-points, cell with vacuum, 12 steps) on 16 vCPUs (AMD EPYC), summing to 20 min.", "r²SCAN+U single point, 3 runs (22 atoms, spin-polarised): from 28 s to 45 s (both of those: 48 k-points) on 4 vCPUs (AMD EPYC), summing to 1.9 min.", "r²SCAN+U single point, 10 runs (spin-polarised): from 19 s (44 atoms, 4 k-points, cell with vacuum) to 7.1 min (66 atoms, 12 k-points, cell with vacuum) on 16 vCPUs (AMD EPYC), summing to 18 min.", "r²SCAN+U single point with band energies, 2 runs (66 atoms, bands at 20 k-points, spin-polarised, cell with vacuum): 3.0 min (20 k-points) and 3.2 min (16 k-points) on 16 vCPUs (AMD EPYC).", "r²SCAN+U single point with band energies (22 atoms, 36 k-points, bands at 1 k-point, spin-polarised): 28 s on 4 vCPUs (AMD EPYC).", "HSE06 single point with band energies (22 atoms, 36 k-points, bands at 1 k-point, spin-polarised): 99 s on 16 vCPUs (AMD EPYC).", "PBEsol+U single point, 2 runs (22 atoms, 8 k-points, spin-polarised): 7 to 8 s each on 4 vCPUs (AMD EPYC).", "PBEsol+U search for the lowest filling of the orbitals (22 atoms, 8 k-points, spin-polarised, light settings): 81 s on 4 vCPUs (AMD EPYC).", "HSE06 single point with band energies (22 atoms, 36 k-points, bands at 1 k-point, spin-polarised): 2.7 min on 16 vCPUs (AMD EPYC).", "HSE06 single point, 2 runs (44 atoms, spin-polarised, cell with vacuum): 16 min (4 k-points) and 43 min (9 k-points) on 16 vCPUs (AMD EPYC).", "Together these used 35 vCPU-hours.", "These runs were for 3 cuts of its faces together."]}}